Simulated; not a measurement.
{"formula": "MoNi6Au", "space_group": "P4/mmm", "property": "electric field gradients and quadrupole couplings", "method": {"name": "r²SCAN", "program": "dft", "known_error": "In our tests on 74 crystals, none a known magnet or with a U, 83 quadrupole couplings lay typically 10% from the measured ones, but small ones can be far off, and in four salts with nearly degenerate d orbitals Fe's Mössbauer splittings were mostly 1.6 to 3 times too large."}, "notes": ["Spin–orbit coupling is left out, which can move the gradients at and beside Au. In our tests it moved some heavy elements' by next to nothing, and Bi's in Bi₂Se₃ by over half.", "The gradients are those of the magnetic state, whose order, uneven filling of the orbitals or slight distortion can give a site a gradient or an asymmetry that the structure's symmetry forbids."], "caution": "Some of these results are doubtful; see the notes after them.", "structure": {"cell": {"a": 3.621, "c": 7.245}, "sites": [["Mo", "1a", 0, 0, 0], ["Ni", "1c", 0.5, 0.5, 0], ["Ni", "1d", 0.5, 0.5, 0.5], ["Ni", "4i", 0, 0.5, 0.2372], ["Au", "1b", 0, 0, 0.5]], "relaxed_in": "r²SCAN", "starting_structure": "a guess, made by putting other elements into a known structure and scaling its cell"}, "values": {"sites": null}, "ground_state": {"method": "r²SCAN", "program": "dft", "energy_above_hull_meV_per_atom": 47, "magnetic_order": "antiferromagnetic", "kind_of_order_is_decided_in_this_method": false}, "notes_on_the_results": {"notes": ["The gradients are for atoms at rest. Vzz is the tensor's principal value of largest size, in 10²¹ V/m², and η its asymmetry. C_Q is the size of eQVzz/h, for ¹⁹⁷Au, which has spin 3/2 and Q = +547 mb (Stone, IAEA, INDC(NDS)-0833, 2021). A site's number counts its element's sites in the structure's order. None is given as a value, since a gradient at Au didn't settle.", "The gradient at Au didn't settle, since its Vzz of about +1.12 changes by 0.35 on a coarser mesh of k-points.", "Vzz at other sites: Mo +1.91, Ni1 −4.34, Ni2 +0.31, Ni3 −2.36. Vzz at Ni2 is unsure, since it changes much with the k-points.", "At another element's site that isn't called unsure, a coarser mesh of k-points may change the gradient by up to a quarter, or by 0.04 × 10²¹ V/m² where it is small.", "The remaining notes are on the crystal's structure and ground state.", "The magnetic order is undecided, since the lowest states are too close to rank with confidence. DFT often gives a metal weak moments that the real one lacks, so this one's may not be real."]}, "run_times": {"this_property": ["r²SCAN single point with electric field gradients, 2 runs (16 atoms, spin-polarised, 800 eV cutoff): 2.9 min (484 k-points) and 4.2 min (972 k-points) on 16 vCPUs (AMD EPYC)."]}}